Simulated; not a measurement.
{"material": "amorphous TiO₂", "defect": "N in place of O", "method": "These results are calculated by density functional theory, in the hybrid HSE06 unless a key names another functional. The film is modelled by 6 periodic cells, with no surface, which were chosen from 8 for a low energy and a wide gap. First the learned potential PET-MAD-S 1.6 quenched them from the melt at about 50 K/ps, with springs to keep hot anions from pairing. r²SCAN then aged each by keeping whichever of over 100 local disturbances lowered it, and r²SCAN+rVV10 relaxed it to zero stress. Plain r²SCAN then relaxed its atoms once more. Each site is a random O atom of a cell. The film only relaxes about the defect, and isn't melted or annealed with it, so an impurity that was there during growth may be bonded otherwise. Our plane-wave PAW DFT code relaxed each charge at fixed volume and spin, first in r²SCAN (500 eV) from distorted starts and from the neighbouring charges' structures, and then in HSE06 (450 eV) from the best of those, at Γ. Spin–orbit coupling and zero-point motion are left out. Charged cells have Kumagai and Oba's correction, and vertical levels that of Gake et al., both in our own code, with the film's dielectric constants from perturbation theory in r²SCAN, at Γ in one to three of its cells.", "known_error": "In our tests, mostly on vacancies, H and main-group guests in oxides and nitrides, a site's thermodynamic level in HSE06 moved by 0.05 eV in VASP at the same structures (root mean square), by 0.2 in a cell four times as large, and by 0.2 with 60% more starts, which moved a mean of six sites by 0.1. Most hardly moved, and a few by 1 eV or more. Those starts moved HSE06's vertical levels by 0.4 eV, and formation energies in both HSE06 and r²SCAN by 0.2, apart from two sites in Si₃N₄. Where we compared them, HSE06's gaps of such cells lay from about 1.5 eV under measured ones (SiO₂ and AlN) to about 1 over (Nb₂O₅), so whether a level near an edge is in a real film's gap isn't settled.", "check_against_measurements": "In HSE06, eleven vertical levels in amorphous oxides were 0.9 eV from measured absorption, photoemission and detrapping energies (root mean square), which misses our bar of 0.6, though an absorption also has the attraction that these leave out. The error in a change was 1.2 eV, against 2.1 for predicting none. HSE06's thermodynamic levels in two silicate glasses failed against redox potentials in melts: under 80% of pairs were in order, and changes were worse than predicting none. A melt compensates each charge and these cells don't, and the errors follow the defect's charge, by about 1 eV for each unit.", "definitions": "A level is the Fermi level at which two relaxed charges are equal in energy, whatever barrier lies between them. A vertical level keeps the atoms of its first charge, and has no attraction between electron and hole. Each method's edges are its own highest filled and lowest empty levels of the same cell with nothing added. They can be tail states, and they and the film's own traps can lie on the miscoordinated atoms that a fast quench leaves. U is the level at which a charge gains an electron less that at which it loses one. It is given only at sites where every carrier is on or beside the defect, so its mean needn't be the difference of the mean levels. A carrier counts as spread if under about half of it lies in a sphere of 15 atoms' volume. So small a cell can't hold a shallow, hydrogen-like state. A state with no unpaired electron is spin-restricted. Each method has its own state of each charge, which is the lowest that it found, except that one with a spread carrier has to be 0.7 eV lower to count, and one with a carrier trapped elsewhere 0.5 eV. Charges that weren't tried can be lower, as the film itself can trap further carriers. A bond is any contact within 0.45 Å of the covalent radii's sum that no third atom bridges at over 80°. Formation energies have the Fermi level at the method's own valence edge, and exchange atoms with N₂ molecules and O₂ molecules. They leave out what the glass itself gained, where undoing the defect shows a gain. An atom's spin or share is that in its Voronoi cell.", "charges_tried": ["+1", "0", "−1"], "site": "1 of 6", "place_angstrom": [10.26, 10.37, 5.11], "bonds_of_the_O_that_was_there_in_r2scan": "Ti at 1.87, Ti at 1.87 Å", "the_host_cells_atoms_by_number_of_bonds_in_r2scan": {"O": {"2": 14, "3": 55, "4": 3}, "Ti": {"4": 1, "5": 11, "6": 22, "7": 2}}, "structure_before_relaxing_made_from_the_r2scan_host": {"lattice_angstrom": [[10.664, 0.099, 0.021], [0.099, 10.546, 0.112], [0.021, 0.118, 11.075]], "positions_angstrom": {"O1": [8.8, 3.4, 10.56], "O2": [9.72, 7.33, 10.16], "O3": [4.75, 6.49, 8.78], "O4": [3.1, 1.81, 10.62], "O5": [5.94, 9.86, 2.09], "O6": [5.13, 2.06, 8.07], "O7": [6.82, 10.5, 8.27], "O8": [3.29, 4.92, 2.75], "O9": [7.16, 10.32, 5.16], "O10": [10.29, 5.09, 1.02], "O11": [1.79, 2.48, 8.04], "O12": [2.86, 7.14, 7.31], "O13": [4.77, 0.85, 5.67], "O14": [7.7, 7.9, 4.35], "O15": [4.46, 7.49, 2.28], "O16": [3.17, 9.18, 0.49], "O17": [6.52, 1.99, 11.0], "O18": [8.03, 10.03, 11.21], "O19": [10.56, 7.24, 7.83], "O20": [1.97, 7.42, 9.89], "O21": [2.68, 9.36, 2.98], "O22": [3.44, 0.05, 8.22], "O23": [3.84, 6.53, 4.94], "O24": [1.55, 10.35, 9.68], "O25": [4.18, 1.03, 3.21], "O26": [5.15, 9.0, 4.48], "O27": [8.65, 10.0, 3.05], "O28": [1.54, 6.83, 1.8], "O29": [9.84, 3.79, 7.91], "O30": [1.67, 1.27, 3.7], "O31": [7.6, 3.96, 4.65], "O32": [9.68, 2.14, 3.57], "O33": [9.09, 7.87, 1.73], "O34": [2.23, 4.7, 11.14], "O35": [9.08, 6.11, 3.54], "O36": [8.79, 5.57, 6.03], "O37": [9.51, 9.46, 8.94], "O38": [1.17, 9.17, 7.6], "O39": [0.3, 9.16, 2.86], "O40": [4.83, 3.27, 4.34], "O41": [8.1, 3.45, 1.87], "O42": [4.47, 4.78, 6.66], "O43": [0.3, 9.07, 0.34], "O44": [8.47, 1.62, 6.17], "O45": [6.2, 7.94, 11.08], "O46": [2.41, 3.32, 5.16], "O47": [3.74, 4.14, 9.2], "O48": [6.92, 1.63, 3.42], "O49": [5.19, 10.28, 10.47], "O50": [0.47, 2.68, 10.43], "O51": [5.61, 3.86, 1.54], "O52": [7.49, 5.64, 0.33], "O53": [6.21, 4.44, 9.73], "O54": [10.56, 7.53, 4.98], "O55": [2.18, 8.62, 5.2], "O56": [6.32, 6.72, 5.97], "O57": [9.71, 1.13, 1.04], "O58": [5.24, 8.75, 7.02], "O59": [1.5, 4.92, 8.7], "O60": [6.12, 5.5, 3.34], "O61": [4.41, 6.05, 11.19], "O62": [0.78, 4.79, 3.56], "O63": [0.85, 3.05, 1.94], "O64": [8.29, 8.88, 6.92], "O65": [8.31, 1.38, 9.09], "O66": [10.45, 3.67, 5.52], "O67": [1.2, 5.61, 6.14], "O68": [10.38, 1.09, 7.86], "O69": [7.39, 6.85, 8.74], "O70": [2.15, 0.57, 5.9], "O71": [7.06, 3.81, 7.34], "Ti72": [9.82, 2.92, 1.1], "Ti73": [3.1, 5.91, 9.79], "Ti74": [6.64, 3.42, 3.13], "Ti75": [5.33, 3.8, 8.12], "Ti76": [3.32, 10.65, 10.24], "Ti77": [4.73, 5.55, 1.94], "Ti78": [8.93, 7.76, 8.34], "Ti79": [7.44, 5.97, 4.61], "Ti80": [0.98, 4.05, 7.27], "Ti81": [3.41, 1.68, 4.71], "Ti82": [3.72, 8.1, 3.95], "Ti83": [9.38, 8.11, 3.58], "Ti84": [5.81, 10.7, 3.7], "Ti85": [1.64, 8.59, 1.57], "Ti86": [0.62, 2.85, 3.87], "Ti87": [0.65, 8.61, 9.5], "Ti88": [4.6, 6.89, 6.95], "Ti89": [1.29, 10.05, 4.34], "Ti90": [9.83, 2.5, 9.2], "Ti91": [6.24, 6.41, 10.04], "Ti92": [1.54, 0.41, 7.6], "Ti93": [1.39, 4.95, 1.73], "Ti94": [1.28, 7.54, 6.52], "Ti95": [9.12, 6.42, 0.58], "Ti96": [3.77, 4.58, 4.9], "Ti97": [5.05, 0.29, 7.38], "Ti98": [10.35, 5.62, 4.93], "Ti99": [9.4, 9.91, 1.3], "Ti100": [5.06, 8.83, 0.93], "Ti101": [8.68, 0.77, 4.37], "Ti102": [2.23, 3.2, 9.84], "Ti103": [8.46, 3.6, 6.33], "Ti104": [6.75, 8.65, 5.86], "Ti105": [7.0, 3.58, 0.18], "Ti106": [6.84, 0.49, 10.09], "Ti107": [8.76, 10.77, 7.73], "N108": [10.26, 10.37, 5.11]}}, "gap_in_hse06_ev": 4.27, "gap_in_r2scan_ev": 3.01, "levels": [{"charges": "+1/0", "above_valence_edge_in_hse06_ev": 2.78, "below_conduction_edge_in_hse06_ev": 1.49, "above_valence_edge_in_r2scan_ev": 1.91}, {"charges": "0/−1", "above_valence_edge_in_hse06_ev": 1.83, "below_conduction_edge_in_hse06_ev": 2.44, "above_valence_edge_in_r2scan_ev": 1.11}, {"charges": "+1/−1", "above_valence_edge_in_hse06_ev": 2.31, "below_conduction_edge_in_hse06_ev": 1.96, "above_valence_edge_in_r2scan_ev": 1.51}], "vertical_levels": [{"from_charge": "0", "to_charge": "+1", "above_valence_edge_in_hse06_ev": 0.2, "below_conduction_edge_in_hse06_ev": 4.06}, {"from_charge": "0", "to_charge": "−1", "above_valence_edge_in_hse06_ev": 3.18, "below_conduction_edge_in_hse06_ev": 1.09}, {"from_charge": "−1", "to_charge": "0", "above_valence_edge_in_hse06_ev": 0.6, "below_conduction_edge_in_hse06_ev": 3.67}], "u_by_charge_in_hse06_ev": {"0": -0.94}, "states_in_hse06": [{"charge": "+1", "unpaired_electrons": 0, "carriers": "on or beside the defect", "lowest_of_the_charges_tried_at_fermi_levels": "below 2.31 eV", "formation_energy_in_hse06_ev": 2.24, "formation_energy_in_r2scan_ev": 3.01, "correction_included_in_hse06_ev": 0.05, "bonds_of_the_added_N": "O at 1.42, Ti at 1.96, Ti at 2.00 Å", "new_bonds_between_anions": ["O70–N108 at 1.42 Å"], "unpaired_electrons_tried_in_either_method": [0, 2], "starts": {"HSE06": 2, "r²SCAN": 20}, "largest_force_ev_per_angstrom": 0.04, "relaxed_positions_of_atoms_that_moved_over_0.15_angstrom": {"O5": [6.02, 9.43, 1.82], "O6": [5.02, 2.15, 7.98], "O7": [6.66, 10.57, 8.3], "O11": [1.71, 2.46, 7.81], "O12": [2.77, 6.95, 7.41], "O13": [4.21, 0.83, 5.75], "O18": [8.1, 10.15, 11.29], "O19": [10.43, 7.28, 7.66], "O22": [3.31, 0.12, 8.23], "O25": [4.63, 0.87, 3.04], "O26": [5.28, 9.01, 4.33], "O30": [1.97, 1.23, 3.8], "O32": [9.88, 2.03, 3.75], "O34": [2.33, 4.62, 11.27], "O40": [4.98, 3.24, 4.2], "O45": [6.33, 8.2, 10.5], "O46": [2.59, 3.36, 4.93], "O47": [3.64, 4.24, 9.08], "O48": [7.12, 1.59, 3.3], "O55": [2.24, 8.72, 5.29], "O58": [5.12, 8.73, 6.91], "O61": [4.81, 6.48, 11.36], "O64": [8.11, 8.92, 7.02], "O68": [10.24, 1.07, 8.06], "O69": [7.5, 6.61, 8.64], "O70": [0.65, 0.44, 5.82], "Ti73": [2.81, 6.09, 9.03], "Ti80": [0.86, 3.94, 7.2], "Ti81": [3.75, 1.76, 4.32], "Ti84": [6.22, 10.43, 3.33], "Ti86": [0.79, 2.8, 3.88], "Ti92": [1.32, 0.42, 7.72], "Ti96": [3.88, 4.61, 4.78], "Ti97": [4.88, 0.4, 7.4], "Ti100": [5.01, 8.47, 0.68], "Ti102": [2.23, 3.37, 9.96], "Ti107": [8.6, 10.75, 7.82], "N108": [10.36, 10.34, 5.36]}}, {"charge": "0", "unpaired_electrons": 1, "carriers": "on or beside the defect", "formation_energy_in_hse06_ev": 5.02, "formation_energy_in_r2scan_ev": 4.92, "bonds_of_the_added_N": "Ti at 1.98, Ti at 2.03, Ti at 2.15 Å", "atoms_with_most_spin": [{"atom": "N108", "spin": 0.81}], "unpaired_electrons_tried_in_either_method": [1], "starts": {"HSE06": 3, "r²SCAN": 17}, "largest_force_ev_per_angstrom": 0.009, "relaxed_positions_of_atoms_that_moved_over_0.15_angstrom": {"O3": [4.82, 6.42, 8.64], "O5": [6.01, 9.36, 1.8], "O7": [6.68, 10.57, 8.29], "O12": [2.8, 6.93, 7.44], "O13": [4.32, 0.84, 5.72], "O19": [10.41, 7.23, 7.62], "O25": [4.67, 0.84, 3.01], "O26": [5.28, 8.98, 4.32], "O27": [8.43, 10.01, 2.98], "O30": [1.99, 1.24, 3.68], "O32": [9.95, 1.93, 3.76], "O34": [2.32, 4.64, 11.25], "O38": [1.21, 9.07, 7.72], "O39": [0.25, 9.3, 2.81], "O40": [4.99, 3.22, 4.17], "O42": [4.56, 4.75, 6.54], "O45": [6.32, 8.18, 10.47], "O46": [2.61, 3.32, 4.93], "O47": [3.67, 4.23, 9.1], "O48": [7.12, 1.59, 3.31], "O54": [10.73, 7.41, 4.91], "O58": [5.13, 8.71, 6.91], "O61": [4.82, 6.47, 11.36], "O64": [8.14, 8.93, 7.02], "O66": [10.59, 3.62, 5.55], "O68": [10.29, 1.06, 8.0], "O69": [7.53, 6.6, 8.62], "O70": [1.31, 0.49, 5.91], "Ti73": [2.84, 6.08, 9.08], "Ti74": [6.78, 3.35, 3.08], "Ti80": [0.87, 3.95, 7.22], "Ti81": [3.78, 1.72, 4.28], "Ti84": [6.25, 10.36, 3.3], "Ti86": [0.83, 2.77, 3.86], "Ti88": [4.7, 6.86, 6.83], "Ti96": [3.88, 4.58, 4.77], "Ti97": [4.91, 0.41, 7.38], "Ti100": [5.0, 8.44, 0.66], "Ti102": [2.25, 3.34, 9.93], "Ti107": [8.65, 10.74, 7.84], "N108": [10.02, 9.89, 4.86]}}, {"charge": "−1", "unpaired_electrons": 0, "lowest_of_the_charges_tried_at_fermi_levels": "above 2.31 eV", "formation_energy_in_hse06_ev": 6.85, "formation_energy_in_r2scan_ev": 6.03, "correction_included_in_hse06_ev": 0.02, "bonds_of_the_added_N": "Ti at 1.81, Ti at 1.85, Ti at 2.70 Å", "unpaired_electrons_tried_in_either_method": [0, 2], "starts": {"HSE06": 1, "r²SCAN": 12}, "largest_force_ev_per_angstrom": 0.025, "relaxed_positions_of_atoms_that_moved_over_0.15_angstrom": {"O12": [2.8, 6.92, 7.45], "O19": [10.39, 7.2, 7.6], "O38": [1.25, 9.07, 7.7], "O40": [4.65, 3.28, 4.38], "O46": [2.39, 3.32, 5.45], "O59": [1.48, 4.9, 8.55], "O61": [4.61, 6.0, 11.29], "Ti72": [9.88, 2.94, 0.94], "Ti73": [2.85, 6.04, 9.12], "Ti80": [1.02, 3.86, 7.03], "Ti86": [0.52, 2.76, 3.77], "Ti101": [8.74, 0.64, 4.45], "N108": [10.2, 10.18, 5.2]}}]}